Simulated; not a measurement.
{"formula": "V5MnRu6", "space_group": "Cmmm", "property": "relaxed structure and formation energy", "method": {"name": "r²SCAN", "program": "dft", "known_error": "On magnetic metals in our tests, it missed measured formation enthalpies by 0.08 eV per atom and volumes by 2% on average. Its competing phases and elements may have used any of our builds. Put on one zero, their energies agreed within 0.13 meV per atom in nine of ten, but about one magnetic run in fifty ended in another state."}, "notes": ["A learned potential took the relaxation's first steps, and DFT finished it. No distortion of lower symmetry was looked for, except any that an order of spins or orbitals brings, so the crystal may be unstable against one.", "The hull is built from a list of measured and predicted phases of these elements, in the same method. Most of those were relaxed by a learned potential and then loosely by DFT, which in a few left the potential's cell as it was.", "In our tests the cohesive energies of 22 transition metals missed by 0.4 eV per atom on average, and a compound carries its elements' errors in proportion.", "The states at the Fermi level are averaged over about 0.1 eV.", "A label such as V1 counts that element's sites, in the structure's order.", "The formation energy is relative to bcc V, antiferromagnetic δ-Mn (lower in r²SCAN than its usual form) and hcp Ru.", "Our list of phases has no other structure of this formula, so none was compared.", "r²SCAN can give a metal moments that are too large, or that the real one lacks, and can choose the wrong order."], "values": {"formation_energy_eV_per_atom": -0.32, "energy_above_hull_meV_per_atom": 14, "cohesive_energy_eV_per_atom": 5.68, "band_gap_eV": 0.0, "states_at_fermi_level_per_eV_per_atom": 0.8, "unenhanced_sommerfeld_coefficient_mJ_per_K2_per_mol_of_atoms": 1.89, "density_g_per_cm3": 9.45, "volume_Å3_per_atom": 13.42, "magnetic_order": "ferromagnetic", "kind_of_order_is_decided_in_this_method": true, "net_moment_μB_per_formula_unit": 6.81, "dimensions_of_bonding": 3, "is_polar": false, "nearest_neighbours_Å": {"V–Ru": 2.56, "Mn–Ru": 2.61}, "neighbours": {"V1": "8 Ru (4 at 2.58 and 4 at 2.62 Å), 2 Mn at 3.00 Å and 4 V at 3.00 Å", "V2": "8 Ru (2 at 2.56, 2 at 2.59 and 4 at 2.60 Å) and 6 V (2 at 2.97 and 4 at 3.00 Å)", "V3": "8 Ru (2 at 2.56, 4 at 2.59 and 2 at 2.61 Å), 2 Mn at 2.95 Å and 4 V (2 at 3.00 and 2 at 3.07 Å)", "Mn": "8 Ru (4 at 2.61 and 4 at 2.62 Å) and 6 V (4 at 2.95 and 2 at 3.00 Å)", "Ru1": "6 V (2 at 2.56, 2 at 2.58 and 2 at 2.59 Å), 2 Mn at 2.61 Å and 6 Ru (1 at 2.96, 4 at 3.02 and 1 at 3.04 Å)", "Ru2": "7 V at 2.56 to 2.62 Å, 1 Mn at 2.62 Å and 6 Ru at 2.95 to 3.02 Å"}, "lowest_mixture_of_other_formulas": [{"formula": "V3MnRu4", "space_group": "R-3m", "share_of_atoms": 0.667, "formation_energy_eV_per_atom": -0.337, "structure_is_by_analogy": true}, {"formula": "V5Ru3", "space_group": "Cmmm", "share_of_atoms": 0.167, "formation_energy_eV_per_atom": -0.367, "structure_is_from": "Alexandria"}, {"formula": "V3Ru5", "space_group": "Pbam", "share_of_atoms": 0.167, "formation_energy_eV_per_atom": -0.29, "structure_is_by_analogy": true}], "energy_above_that_mixture_meV_per_atom": 14}, "structure": {"cell": {"a": 4.233, "b": 12.693, "c": 5.995}, "sites": [["V", "2a", 0, 0, 0], ["V", "4i", 0, 0.3324, 0], ["V", "4j", 0, 0.3378, 0.5], ["Mn", "2d", 0, 0, 0.5], ["Ru", "4l", 0, 0.5, 0.2465], ["Ru", "8n", 0, 0.1693, 0.2509]], "relaxed_in": "r²SCAN", "before_relaxation": {"source": "a calculated one from the Alexandria database", "space_group": "Cmmm", "cell": {"a": 4.259, "b": 12.783, "c": 6.022}, "sites": [["V", "2a", 0, 0, 0], ["V", "4i", 0, 0.3317, 0], ["V", "4j", 0, 0.339, 0.5], ["Mn", "2d", 0, 0, 0.5], ["Ru", "4l", 0, 0.5, 0.2468], ["Ru", "8n", 0, 0.1693, 0.2518]]}}, "run_times": {"relaxation_and_ground_state": ["The learned potential PET-OMat, first guess at the structure, which DFT may not use (12 atoms): 7 s on 4 vCPUs (AMD EPYC).", "r²SCAN single point, 3 runs (12 atoms, spin-polarised): from 16 s (72 k-points) to 19 s (192 k-points, light settings) on 4 vCPUs (AMD EPYC), summing to 52 s.", "r²SCAN single point, 8 runs (spin-polarised): from 10 s (24 atoms, 96 k-points, light settings) to 2.6 min (48 atoms, 160 k-points) on 16 vCPUs (AMD EPYC), summing to 5.8 min.", "r²SCAN relaxation, 4 runs (spin-polarised): from 16 s (12 atoms, 216 k-points, 5 steps) to 6.0 min (48 atoms, 54 k-points, 11 steps) on 16 vCPUs (AMD EPYC), summing to 8.6 min.", "r²SCAN single point (48 atoms, 48 k-points, spin-polarised, light settings): 2.2 min on 16 vCPUs (AMD EPYC).", "r²SCAN single point with band energies (12 atoms, 540 k-points, bands at 244 k-points, spin-polarised): 31 s on 16 vCPUs (AMD EPYC).", "Together these used 4.6 vCPU-hours."]}}